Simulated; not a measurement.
{"material": "amorphous Sb₄₉In₁₉Te₃₂", "nominal_atomic_percent": {"In": 19.0, "Sb": 49.0, "Te": 32.0}, "how_its_cells_were_made": "A learned potential (a NEP) cooled 6 melts of about 100 atoms (starting temperature 1200 K) at 2.1 to 6.3 K/ps, under 0.3 GPa, and another, PET-MAD, annealed them. VASP, in r²SCAN+rVV10 without spin, then relaxed each glass's atoms and volume at 0 K. The melts were cooled under a load, which was chosen to bring six trial glasses near their measured densities. So fast a quench leaves more disorder than a real glass has, and the composition may really crystallise or unmix.", "remarks": ["Some of these results are doubtful; see the notes after them."], "cell": "Number 1 of 5. One cell's values scatter about the glass's.", "atoms_in_the_cell": {"In": 19, "Sb": 49, "Te": 32}, "structure": {"method": "A learned potential's quench, last relaxed in r²SCAN+rVV10 by our DFT code.", "cubic_cell_side_angstrom": 14.904, "positions_angstrom": {"In": [[7.9, 1.24, 12.43], [0.05, 14.02, 4.3], [8.1, 6.02, 14.85], [14.17, 6.21, 8.77], [7.85, 3.19, 4.22], [9.06, 7.97, 3.39], [5.32, 11.92, 8.68], [11.54, 13.91, 0.52], [3.3, 3.02, 11.77], [13.21, 6.2, 4.56], [11.77, 13.33, 10.23], [11.24, 2.91, 8.15], [0.03, 10.07, 3.41], [3.07, 8.84, 8.16], [1.07, 14.85, 14.18], [14.4, 6.93, 13.6], [7.43, 9.93, 0.82], [9.73, 9.1, 8.06], [4.4, 14.26, 4.75]], "Sb": [[0.54, 13.44, 9.25], [1.92, 7.88, 3.07], [1.7, 0.6, 11.34], [14.45, 10.87, 8.15], [7.05, 11.4, 3.35], [4.16, 11.45, 4.13], [4.49, 6.85, 9.73], [12.31, 8.21, 9.81], [5.71, 14.46, 9.98], [14.18, 10.03, 10.89], [1.47, 8.18, 12.05], [7.81, 12.59, 12.34], [7.52, 3.77, 10.19], [5.15, 0.54, 13.95], [5.64, 4.7, 12.15], [7.07, 5.6, 6.16], [3.3, 9.05, 0.78], [3.79, 1.34, 8.79], [6.83, 7.75, 8.32], [11.09, 11.08, 3.94], [2.36, 14.31, 7.18], [3.64, 6.93, 13.76], [11.94, 3.14, 0.34], [0.37, 1.27, 6.26], [3.84, 13.7, 12.06], [2.47, 5.05, 6.64], [5.46, 4.45, 8.21], [13.32, 7.84, 1.17], [4.28, 6.26, 4.76], [11.66, 11.5, 8.06], [6.61, 3.6, 14.69], [8.74, 10.02, 5.29], [5.27, 13.26, 0.93], [5.3, 8.64, 12.08], [7.97, 0.8, 7.97], [4.13, 4.54, 1.02], [2.9, 2.28, 14.6], [8.48, 13.8, 4.08], [11.34, 0.54, 3.03], [8.88, 6.35, 9.86], [14.21, 3.1, 11.43], [0.08, 5.8, 2.34], [13.83, 12.77, 12.19], [5.71, 11.15, 13.82], [11.61, 4.53, 10.78], [2.37, 12.91, 1.08], [1.63, 3.35, 4.48], [4.48, 3.63, 3.73], [11.04, 5.91, 0.84]], "Te": [[1.35, 10.3, 14.05], [10.12, 11.0, 11.96], [9.8, 0.43, 10.25], [13.2, 0.49, 13.6], [13.38, 0.49, 8.81], [9.45, 2.15, 1.62], [11.82, 7.07, 12.33], [12.09, 11.36, 13.97], [9.93, 3.54, 12.86], [5.36, 1.58, 6.43], [7.81, 13.14, 6.78], [6.45, 0.57, 3.05], [7.58, 10.48, 9.85], [2.36, 0.26, 2.85], [6.58, 7.41, 2.05], [5.08, 10.0, 6.43], [10.16, 9.36, 1.1], [1.39, 11.66, 5.41], [2.87, 10.99, 9.94], [13.48, 2.33, 2.76], [0.92, 7.59, 6.79], [9.86, 1.59, 5.87], [10.52, 5.52, 3.61], [11.97, 13.11, 5.8], [9.8, 5.51, 7.25], [8.75, 14.17, 14.61], [7.96, 7.86, 12.7], [14.69, 4.12, 14.07], [1.29, 4.97, 10.47], [13.9, 12.43, 2.13], [12.83, 9.08, 5.17], [13.52, 4.33, 6.73]]}}, "density": {"method": "The volume that VASP's r²SCAN+rVV10 gave after the learned potential's quench.", "known_error": "It was about 4% under the measured density in 32 chalcogenide glasses and films.", "g_per_cm3": 6.13}, "thermal_conductivity": {"method": "Calculated by the harmonic theory of Allen and Feldman, in r²SCAN+rVV10 without spin, by our plane-wave PAW DFT code. That relaxed the cell's atoms again at its volume, to 0.003 eV/Å, and found its force constants by perturbation theory, at 300 eV and Γ. They were interpolated to 4×4×4 wavevectors. The long-ranged forces of the Born charges are left out in this cell, where the filled and empty levels at that k-point, which may be a defect's, lie within 0.5 eV, and the levels there are smeared by 0.05 eV. A mode's diffusivity sums its couplings to the others by the heat flux, and we gave that sum's delta function a Gaussian's standard deviation of 0.29 meV, which is four spacings of the lower half of the modes. The modes have Bose–Einstein statistics, and the structure is frozen at every temperature. Anharmonicity, the long free paths of sound waves, any electrons' heat and a film's interfaces are left out.", "known_error": "It usually reads low, and it failed its check on changes. For about 35 chalcogenide glasses and films at room temperature, it gave a median of about 0.75 of the measured value, and 0.6 to 1.15 for eight in ten. Most bulk selenides read about 0.7, as did Ge₂Sb₂Te₅, the best-measured film, while one laboratory's films and two Te-rich glasses mostly read high. It followed the changes among bulk Ge–Ga–Se glasses, but among like tellurides it did worse than assuming none. Other temperatures are unchecked, and many such glasses soften or crystallise below 600 K.", "at_300_k_w_per_m_k": 0.163, "along_x_y_and_z_at_300_k_w_per_m_k": [0.162, 0.163, 0.164], "by_temperature_w_per_m_k": {"100 K": 0.153, "150 K": 0.159, "200 K": 0.161, "250 K": 0.163, "300 K": 0.163, "400 K": 0.164, "500 K": 0.164, "600 K": 0.164}}, "notes_on_the_results": {"remarks": ["5 of the 6 melts showed Bragg peaks at first, and ended amorphous only when cooled again, faster.", "1 of the 6 melts ended with crystallites or stacked layers, and is left out."]}, "run_times": ["r²SCAN+rVV10 relaxation, perturbation theory and Allen–Feldman sums in our DFT code (100 atoms): 2,874 s on 16 vCPUs (AMD EPYC)."]}